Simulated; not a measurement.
{"formula": "Cu2CoSnS4", "space_group": "I-42m", "property": "barrier to an ion's migration", "of": {"ion": "Cu", "charge": 1, "mechanism": "interstitial", "path": "the easiest that leads in all three directions"}, "method": {"name": "r²SCAN in a supercell, on paths from nudged elastic bands in the learned potential PET-OMat", "program": "The DFT code, with UPET 0.3.1 and ASE 3.30 for the paths", "known_error": "For insulators' own interstitials we have compared only four barriers with measurements, and plain r²SCAN was 0.2 to 0.4 eV too low for F in three fluorites, and 0.06 for Ag in AgBr; none of those tests was on a magnet."}, "notes": ["The barrier is the least energy, above the lowest form of one isolated interstitial, at which the hops that were found join into one network in three directions. The energy to make the interstitial, its binding to other defects, and zero-point motion are left out.", "The supercell has 64 atoms and repeats every 10.8 Å, with the crystal's lattice held. The interstitial is made by adding Cu⁺, against a uniform background charge, so no polaron goes with it.", "The potential's own figures and the hops' lengths come from structures that the learned potential PET-OMat relaxed and DFT didn't. The potential was trained on PBE, and has no notion of charge.", "The limiting hop is that of DFT's path, and needn't be the one that sets the potential's own barrier.", "The search follows a limited number of forms and hops, and can miss a lower path.", "Fixed settings of the search for hops, unless a run says otherwise: BFGS relaxes the defect's forms to 0.015 eV/Å or for 150 steps, whichever comes first. Each hop is first relaxed halfway along, in up to 5 of the roomiest ways past the atoms in between. Only hops that may bear on a barrier, and a few more, get a band, by one of those ways. Another way gets one only if its middle lies below that band's top, so a lower way can be missed. A band starts with 5 to 9 images between its ends, and has springs of 1 eV/Å² and the improved tangent. FIRE moves it to 0.3 eV/Å or for 25 steps, and then, with its top image climbing and looser limits for the others, to 0.04 eV/Å or for 80 steps. A band that passes a resting place is split there. A top image that hasn't settled is then moved on its own, by BFGS. A hop is given up if its ends relax to other places, if over 0.12 eV/Å is left on its top image, or if an atom jumps over 2.2 Å between images. In a larger cell BFGS relaxes each form and saddle to 0.01 eV/Å or for 110 steps, with a saddle kept from moving along its unstable mode, or along its band if none is found. It counts as lost there if its fastest atom's distance to one of its 4 nearest neighbours changes by over 0.3 Å. Any band still running 120 minutes into the search is stopped, and so is any relaxation at 180 minutes.", "Fixed settings of the denser bands in PET-OMat: up to 12 hops that still have no saddle, and may decide the easiest path or the barrier that was asked for, get such bands from two starts, and keep the lower. Those have 7 to 35 images between their ends, whatever number the run has set, and springs of 5 eV/Å². FIRE moves them whole for up to 250 steps, and only then do their top images climb, by BFGS. They are given up 220 minutes into the search, and in this potential the search's other two limits on time are 180 minutes longer than usual.", "Fixed settings of DFT's correction of a hop: it takes up to 10 quasi-Newton steps, which start from the potential's force constants and move no atom over 0.2 Å. They end once the next is predicted to change the energy by under 0.02 eV, or 0.06 after the last that is allowed, and that change is added. A saddle whose first forces reach 0.15 eV/Å (rms) is also tested by a step off it, if any step is left.", "The values leave out spin–orbit coupling.", "The remaining notes are on the crystal's structure and ground state.", "r²SCAN can choose the wrong magnetic order, or give one to a crystal that really has none."], "caution": "Some of these results are doubtful; see the notes after them.", "values": {"barrier_in_all_three_directions_eV": 0.23, "hops_calculated_in_DFT": [{"between": "form A and form B", "atoms_move_by_Å": [2.67, 2.0], "saddle_above_the_lowest_form_eV": 0.22}, {"between": "form A and form A", "atoms_move_by_Å": [2.67, 2.67], "saddle_above_the_lowest_form_eV": 0.23}, {"between": "form A and form B", "length_Å": 2.77, "saddle_above_the_lowest_form_eV": 0.26}, {"between": "form B and form B", "atoms_move_by_Å": [2.0, 2.0], "saddle_above_the_lowest_form_eV": 0.29}], "energy_above_the_lowest_form_eV": {"form A": 0.0, "form B": 0.1, "form C": 0.12}, "neighbours_of_the_ion_that_moves_farthest": {"at_the_limiting_saddle": "2 S at 2.17 Å and 1 Cu at 2.42 Å", "nearest_other_atom_there": "S at 2.75 Å", "nearest_S_there_had_they_not_moved": "2.03 Å"}, "by_the_learned_potential_alone": {"barrier_in_all_three_directions_without_size_correction_eV": 0.26, "energies_along_the_limiting_hop_without_size_correction_eV": [0.0, 0.08, 0.25, 0.3, 0.27, 0.3, 0.25, 0.07, 0.0], "limiting_hop_bows_by_Å": 0.0}}, "structure": {"cell": {"a": 5.382, "c": 10.712}, "sites": [["Cu", "4d", 0, 0.5, 0.25], ["Co", "2a", 0, 0, 0], ["Sn", "2b", 0, 0, 0.5], ["S", "8i", 0.2369, 0.2369, 0.1315]], "relaxed_in": "r²SCAN", "starting_structure": "a measured one from the Crystallography Open Database"}, "ground_state": {"method": "r²SCAN", "program": "dft", "energy_above_hull_meV_per_atom": 0, "magnetic_order": "antiferromagnetic"}, "notes_on_the_results": {"notes": ["As the potential relaxes it in this supercell, without DFT, the interstitial can rest in several forms. Form A is at (0.00, 0.50, 0.00), with 4 S at 2.41 Å, 2 Co at 2.67 Å, 2 Sn at 2.88 Å and 2 Cu at 2.67 Å. Form B, which is 0.10 eV higher, is at (0.17, 0.17, 0.81), with 3 S at 2.22 to 2.36 Å, 1 Co at 2.48 Å and 2 Cu at 2.43 Å. Form C, which is 0.14 eV higher, is at (0.00, 0.00, 0.26), with 4 S at 2.32 to 2.40 Å, 1 Co at 2.75 Å, 1 Sn at 2.85 Å and 4 Cu at 2.69 Å.", "For the interstitial, DFT's energy is that of a structure which the potential relaxed and DFT didn't, since DFT's forces on it were already small.", "The barrier isn't corrected for the strain between the defect and its periodic copies, which is often worth 0.1 eV. The potential's correction, from a cell of 320 atoms (20.1 Å), wasn't applied, since not every form and saddle could be followed into that cell.", "The supercell's net moment is 0.0 μB with the interstitial at rest, and 0.0 at the saddle. Each was started from one pattern of spins, and other states of the spins or orbitals, which weren't searched, could shift the barrier.", "On the potential's interstitial and saddle, r²SCAN found forces of 0.06 eV/Å (rms). Relaxing the saddle in r²SCAN moved atoms by up to 0.20 Å. That took 1 step for the saddle.", "Of 17 candidate hops, the potential has a finished band for 15. The search dropped 2 of the 17 beforehand, for lying over about 5 eV halfway or for sliding to another resting place. With no correction for the cell's size, it has the limiting hop's top at 0.30 eV. The lowest hops that this calculation left to the potential are one from form B to form B, in which 2 atoms move together, by 2.00 and 2.00 Å, with its top at 0.22 eV; one from form B to form C, of 1.46 Å, at 0.22 eV; one from form B to form C, of 2.61 Å, at 0.43 eV.", "The easiest path, which crosses the crystal along c, takes 0.17 eV with a size correction, by a calculation that rests partly on structures which only the potential relaxed.", "To the potential this lattice is squeezed, with a mean pressure of 1.5 GPa, which can shift its own values. PET-OMat takes no spins as input, and learned mostly from parallel ones.", "In the supercell the potential has 0.22 eV for the saddle that limits its own easiest path, and on the same structures, with no atom moved, a second potential, MACE-MPA-0, has 0.15 eV.", "The remaining notes are on the crystal's structure and ground state.", "Without a U, the gap in r²SCAN of a compound with moments on an open d shell can be several times too narrow."]}, "run_times": {"this_property": ["The learned potential PET-OMat, relaxations and nudged elastic bands for an interstitial's hops, then single points of the smaller cell in MACE-MPA-0 (65 atoms, at least 15 paths, minima and saddles relaxed again with 321 atoms): 9.4 min on 16 vCPUs (Intel Xeon).", "The learned potential PET-OMat, finite-difference Hessian to precondition DFT's steps, 7 runs (65 atoms): 31 to 45 s each on 4 vCPUs (AMD EPYC), summing to 4.5 min.", "r²SCAN single point, 13 runs (65 atoms, 9 k-points, spin-polarised, charged cell): 49 to 76 s each on 16 vCPUs (AMD EPYC), summing to 13 min.", "Together these used 6.3 vCPU-hours."]}}